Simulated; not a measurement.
{"formula": "ScZr2Co3", "space_group": "P4/mmm", "property": "relaxed structure and formation energy", "method": {"name": "r²SCAN", "program": "dft", "known_error": "On magnetic metals in our tests, it missed measured formation enthalpies by 0.08 eV per atom and volumes by 2% on average. Its competing phases and elements may have used any of our builds. Put on one zero, their energies agreed within 0.13 meV per atom in nine of ten, but about one magnetic run in fifty ended in another state."}, "notes": ["A learned potential took the relaxation's first steps, and DFT finished it. No distortion of lower symmetry was looked for, except any that an order of spins or orbitals brings, so the crystal may be unstable against one.", "The hull is built from a list of measured and predicted phases of these elements, in the same method. Most of those were relaxed by a learned potential and then loosely by DFT, which in a few left the potential's cell as it was.", "In our tests the cohesive energies of 22 transition metals missed by 0.4 eV per atom on average, and a compound carries its elements' errors in proportion.", "The states at the Fermi level are averaged over about 0.1 eV.", "A label such as Co1 counts that element's sites, in the structure's order.", "The formation energy is relative to hcp Sc (ferromagnetic in r²SCAN, unlike the real metal; the moments lower that metal by about 40 meV per Sc atom), ω-Zr (lower in r²SCAN than its usual form) and ferromagnetic fcc Co (lower in r²SCAN than its usual form).", "r²SCAN puts the magnetic metals Cr, Fe and Co too low in energy beside many of their compounds, so one that has been made can seem unstable, most of all where that element is among its competing phases. In our tests, the formation energies of CoSb, Co₂P, Zr₂Co, HfCo₂, FeGe, FeSi and Cr₃Si lay about 0.1 to 0.2 eV per atom above measured ones, but those of Pt's alloys with Cr or Fe (CrPt₃, FePt, FePt₃ and Fe₃Pt) lay about as far below.", "r²SCAN can give a metal moments that are too large, or that the real one lacks, and can choose the wrong order."], "structure": {"cell": {"a": 3.193, "c": 9.576}, "sites": [["Sc", "1a", 0, 0, 0], ["Zr", "2g", 0, 0, 0.3305], ["Co", "1d", 0.5, 0.5, 0.5], ["Co", "2h", 0.5, 0.5, 0.1721]], "relaxed_in": "r²SCAN", "before_relaxation": {"source": "a calculated one from the Alexandria database", "space_group": "P4/mmm", "cell": {"a": 3.169, "c": 9.512}, "sites": [["Sc", "1a", 0, 0, 0], ["Zr", "2g", 0, 0, 0.3307], ["Co", "1d", 0.5, 0.5, 0.5], ["Co", "2h", 0.5, 0.5, 0.1712]]}}, "values": {"formation_energy_eV_per_atom": -0.333, "energy_above_hull_meV_per_atom": 6, "cohesive_energy_eV_per_atom": 5.26, "band_gap_eV": 0.0, "states_at_fermi_level_per_eV_per_atom": 0.43, "unenhanced_sommerfeld_coefficient_mJ_per_K2_per_mol_of_atoms": 1.01, "density_g_per_cm3": 6.88, "volume_Å3_per_atom": 16.27, "magnetic_order": "ferromagnetic", "kind_of_order_is_decided_in_this_method": true, "net_moment_μB_per_formula_unit": 2.23, "dimensions_of_bonding": 3, "is_polar": false, "nearest_neighbours_Å": {"Zr–Co": 2.72, "Sc–Co": 2.8}, "neighbours": {"Sc": "8 Co at 2.80 Å, 2 Zr at 3.16 Å and 4 Sc at 3.19 Å", "Zr": "8 Co (4 at 2.72 and 4 at 2.78 Å), 1 Sc at 3.16 Å and 5 Zr (4 at 3.19 and 1 at 3.25 Å)", "Co1": "8 Zr at 2.78 Å and 6 Co (2 at 3.14 and 4 at 3.19 Å)", "Co2": "4 Zr at 2.72 Å, 4 Sc at 2.80 Å and 5 Co (1 at 3.14 and 4 at 3.19 Å)"}, "lowest_mixture_of_other_formulas": [{"formula": "ScZrCo2", "space_group": "Fm-3m", "share_of_atoms": 0.667, "formation_energy_eV_per_atom": -0.344, "structure_is_from": "the Materials Project"}, {"formula": "ZrCo", "space_group": "Pm-3m", "share_of_atoms": 0.333, "formation_energy_eV_per_atom": -0.318, "structure_is_from": "the Materials Project"}], "energy_above_that_mixture_meV_per_atom": 2}, "notes_on_the_results": {"notes": ["The crystal lies 6 meV per atom above another structure of this formula, one from Alexandria in space group P-3m1. That structure has a formation energy of −0.339 eV per atom and 16.2 Å³ per atom, and is listed with 12 atoms in its primitive cell. On its own mesh of k-points, that structure's gap is zero in r²SCAN."]}, "run_times": {"relaxation_and_ground_state": ["The learned potential PET-OMat, first guess at the structure, which DFT may not use (6 atoms): 10 s on 4 vCPUs (Intel Xeon).", "r²SCAN single point, 15 runs: from 5 s (6 atoms, 100 k-points, spin-polarised) to 38 s (12 atoms, 242 k-points, spin-polarised, light settings) on 4 vCPUs, summing to 4.3 min.", "r²SCAN single point, 6 runs (spin-polarised): from 10 s (12 atoms, 256 k-points, light settings) to 54 s (24 atoms, 234 k-points) on 16 vCPUs, summing to 2.3 min.", "r²SCAN relaxation, 4 runs (spin-polarised): from 10 s (6 atoms, 384 k-points, 5 steps) to 45 s (24 atoms, 96 k-points, 6 steps) on 16 vCPUs (AMD EPYC), summing to 78 s.", "r²SCAN single point with band energies (6 atoms, 968 k-points, bands at 234 k-points, spin-polarised): 10 s on 16 vCPUs (AMD EPYC).", "Together these used 79 vCPU-minutes."]}}